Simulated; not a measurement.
{"formula": "Re2O3(PO4)2", "space_group": "Pnma", "property": "band gap and magnetic moments under pressure", "method": {"name": "r²SCAN, from cells of slightly less and more volume with the shape and atoms relaxed, at 0 K", "program": "dft", "known_error": "In our tests of r²SCAN on nine mostly stiff crystals without moments, the gap's dE/d ln V was on average 1.0 eV from the measured one and its dE/dP 7 meV per GPa, though a soft crystal's error per GPa can be many times that, and those tests say nothing of a magnet's slopes."}, "notes": ["The slopes leave out spin–orbit coupling, which can change them.", "The remaining notes are on the crystal's structure and ground state.", "r²SCAN can choose the wrong magnetic order, or give one to a crystal that really has none."], "caution": "Some of these results are doubtful; see the notes after them.", "values": {"gap_slope_with_pressure_meV_per_GPa": 14.2, "gap_slope_with_log_volume_eV": -0.45, "least_direct_gap_slope_with_log_volume_eV": -0.28, "log_moment_slope_with_log_volume": null, "hydrostatic_bulk_modulus_GPa": 31.6}, "structure": {"cell": {"a": 15.472, "b": 6.327, "c": 7.891}, "sites": [["Re", "4c", 0.0317, 0.25, 0.2428], ["Re", "4c", 0.2142, 0.25, 0.9529], ["P", "4c", 0.2389, 0.25, 0.3796], ["P", "4c", 0.4325, 0.25, 0.8626], ["O", "4c", 0.1117, 0.25, 0.0703], ["O", "4c", 0.1401, 0.25, 0.3926], ["O", "4c", 0.1683, 0.25, 0.7612], ["O", "4c", 0.2677, 0.25, 0.1946], ["O", "4c", 0.334, 0.25, 0.871], ["O", "4c", 0.4452, 0.25, 0.384], ["O", "4c", 0.468, 0.25, 0.0423], ["O", "8d", 0.0359, 0.5597, 0.2618], ["O", "8d", 0.2233, 0.5588, 0.9746]], "relaxed_in": "r²SCAN", "starting_structure": "a calculated one from the Materials Project"}, "ground_state": {"method": "r²SCAN", "program": "dft", "energy_above_hull_meV_per_atom": 0, "band_gap_eV": 0.79, "band_gap_with_spin_orbit_eV": 0.75, "magnetic_order": "ferrimagnetic", "kind_of_order_is_decided_in_this_method": false}, "notes_on_the_results": {"notes": ["With 2% less and more volume (steps of 0.02 in ln V), and the shape and atoms relaxed, in the same magnetic order, the pressure changes by +0.72 and −0.54 GPa, which is a bulk modulus of 31.6 GPa. Each 1% of volume changes a by 0.53%, b by 0.07% and c by 0.40%.", "The r²SCAN gap changes by +10 meV when squeezed and by −8 meV when stretched, so dE/d ln V is −0.45 eV and dE/dP is 14.2 meV per GPa.", "The least direct gap changes by +7 meV when squeezed and by −4 meV when stretched, so its dE/d ln V is −0.28 eV and its dE/dP is 8.9 meV per GPa.", "The moments are too weak for a slope, at 0.036 μB per atom. From the squeezed cell to the stretched one, the integral of the spin density's size is 0.034, 0.036 and 0.038 μB per atom.", "Its elastic constants didn't settle whether the structure is mechanically stable, and these results are for it with its symmetry kept.", "A slope of under 1 eV in the volume is within the method's error, so even its sign is unsure.", "The remaining notes are on the crystal's structure and ground state.", "The magnetic order is undecided, since the lowest states are too close to rank with confidence.", "Where a spin is spread over several atoms, as here, the gap in r²SCAN was typically about half of HSE06's in our tests."]}, "run_times": {"this_property": ["r²SCAN relaxation in a fixed cell, 8 runs (60 atoms, 48 k-points, spin-polarised): from 43 s (3 steps) to 5.2 min (7 steps) on 16 vCPUs, summing to 21 min.", "r²SCAN single point with band energies, 3 runs (60 atoms, 48 k-points, bands at 36 k-points, spin-polarised): 2.1 to 2.7 min each on 16 vCPUs (Intel Xeon), summing to 6.9 min.", "Together these used 7.4 vCPU-hours."]}}